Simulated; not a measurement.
{"formula": "Cs3Ag2CdBr9", "space_group": "P-3m1", "property": "orbital make-up of the electronic states", "method": {"name": "r²SCAN+rVV10, with Löwdin's projections of the states", "program": "our DFT code", "known_error": "In our tests on 61 crystals, our DFT code and VASP agreed within 0.05 eV on a centre and 1 point on a share nine times in ten, but another choice of orbitals often changes a share by 10 to 60% of itself, and typically moves a centre by 0.1 eV, or by 0.3 for an early metal's d and 0.7 for a metal's p."}, "notes": ["Our DFT code projects the states on free atoms' orbitals, made orthogonal by Löwdin's method, and our own script averages over energy, so counts and shares are approximate.", "A shell's centre is the mean energy of the middle 80% of its filled states, over all its element's atoms, and its marks are the means around their 10% and 90% points. Its count includes its share of the bonds, so a formally empty shell has one too.", "In our tests against measurement (in arXiv:1505.05245 and arXiv:2007.11150), r²SCAN put the d states of Zn and Cd 1.6 to 3.2 eV too high.", "Energies are from the Fermi level, and states are counted down to −12 eV, or −17 for Cs 5p, Cd 4d and Br 4p. A shell may have gaps between its marks, so its centre is a mean and needn't be a level. Weight in a distant band can pull a mark far out, and the centre too.", "Densities of states are of both spins, and are converged to about 5%, except beside narrow peaks and in dips. Those at the Fermi level are averaged over about 0.1 eV, so beside a steep edge they take in its tail.", "The empty d shell of Cs isn't projected on, though those of Ca, Sr and Ba are. So the other atoms' figures take in part of that weight, and can read up to about a fifth higher than they would beside one of those three.", "The rest of the states lies in shells that aren't named, such as most elements' outer s, or in no orbital, as between the atoms. Most metals' empty p shells aren't projected on, so their neighbours' counts and shares take in part of that weight.", "These states are calculated without spin–orbit coupling, which would split Br 4p and Cs 5p."], "caution": "The crystal's structure or ground state is in some doubt; see the notes after the results.", "values": {"filled_shells": {"Cs 5p": {"electrons_per_atom": 6.0, "centre_eV": -6.99, "lower_mark_eV": -7.1, "upper_mark_eV": -6.9}, "Ag 4d": {"electrons_per_atom": 9.6, "centre_eV": -3.65, "lower_mark_eV": -4.7, "upper_mark_eV": -1.6}, "Cd 4d": {"electrons_per_atom": 10.0, "centre_eV": -7.93, "lower_mark_eV": -8.0, "upper_mark_eV": -7.8}, "Br 4p": {"electrons_per_atom": 5.6, "centre_eV": -1.85, "lower_mark_eV": -4.2, "upper_mark_eV": -0.8}}, "states_at_the_fermi_level_per_eV_per_atom": 0.22, "mean_states_per_eV_per_atom_in_ranges_from_the_fermi_level": {"−1.5 to 0 eV": 1.05, "−0.3 to 0 eV": 0.21, "0 to 0.3 eV": 0.31, "0 to 1.5 eV": 0.089}, "shares_at_the_fermi_level_percent": {"Br 4p": 70, "Ag 4d": 26, "Cd 4d": 1, "the rest": 3}, "states_at_the_fermi_level_per_eV_per_atom_of_its_element": {"Ag 4d": 0.44, "Cd 4d": 0.02, "Br 4p": 0.26}}, "structure": {"cell": {"a": 7.653, "c": 9.383}, "sites": [["Cs", "1a", 0, 0, 0], ["Cs", "2d", "1/3", "2/3", 0.335], ["Ag", "2d", "1/3", "2/3", 0.8387], ["Cd", "1b", 0, 0, 0.5], ["Br", "3e", 0.5, 0, 0], ["Br", "6i", 0.1676, 0.8324, 0.6693]], "relaxed_in": "r²SCAN+rVV10", "starting_structure": "a calculated one from the Alexandria database"}, "ground_state": {"method": "r²SCAN+rVV10", "program": "our DFT code", "energy_above_hull_meV_per_atom": 22, "magnetic_order": "none"}, "notes_on_the_results": {"notes": ["Within 1.5 eV of the Fermi level the density of states, per eV and atom and averaged over about 0.1 eV, is highest (2.07) at −1.30 eV. It stays above half of that from −2.18 to −0.68 eV, which reaches beyond those 1.5 eV. Within 1.5 eV of the Fermi level it is lowest (0.000) at +1.25 eV.", "The remaining notes are on the crystal's structure and ground state.", "The ground state's Fermi level lies about 0.5 eV below a gap of about 1.5 eV, with 2 holes between them for every 15 atoms.", "By the formula's charges, there are holes on its Ag or its anions, which r²SCAN+rVV10 may spread too far. So the real crystal may have moments or a gap, as most other salts with such holes do in our calculations."]}, "run_times": {"this_property": ["Our DFT code, r²SCAN+rVV10 single point with density of states (15 atoms, 144 k-points, 700-point k-mesh for the density of states): 21 s on 16 vCPUs (AMD EPYC)."]}}